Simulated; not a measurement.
{"formula": "Mg30CoFeO32", "space_group": "P4/mmm", "property": "refractive index and optical absorption", "method": {"name": "r²SCAN+U by independent particles, moved to HSE06's gap, without excitons, local fields, phonons or spin–orbit coupling", "program": "dft", "known_error": "We have no test on magnets, and in our tests on 54 other crystals with direct gaps over 1.2 eV, it missed the refractive index measured below the gap by 3% on average."}, "notes": ["In a magnet one shift for all transitions is crude, and those within an ion's own shell, which colour many such crystals, are missing.", "The onsets share the error of HSE06's gap. In our tests on 44 magnetic insulators of 3d metals, HSE06 missed the measured gap, mostly an edge of absorption, by 0.7 eV on average, and was usually too wide.", "The remaining notes are on the crystal's structure and ground state.", "In our tests on oxides, the gap in r²SCAN with a U missed measured ones by 0.5 eV on average, and was about as often too wide as too narrow.", "r²SCAN+U can choose the wrong magnetic order, or give one to a crystal that really has none."], "caution": "Some of these results are doubtful; see the notes after them.", "structure": {"cell": {"a": 8.419, "c": 8.431}, "sites": [["Mg", "1a", 0, 0, 0], ["Mg", "1c", 0.5, 0.5, 0], ["Mg", "2e", 0, 0.5, 0.5], ["Mg", "2f", 0, 0.5, 0], ["Mg", "4j", 0.25, 0.25, 0], ["Mg", "4k", 0.2493, 0.2493, 0.5], ["Mg", "8s", 0.25, 0, 0.25], ["Mg", "8t", 0.25, 0.5, 0.2495], ["Co", "1b", 0, 0, 0.5], ["Fe", "1d", 0.5, 0.5, 0.5], ["O", "2g", 0, 0, 0.2471], ["O", "2h", 0.5, 0.5, 0.2434], ["O", "4i", 0, 0.5, 0.2497], ["O", "4l", 0.25, 0, 0], ["O", "4m", 0.2526, 0, 0.5], ["O", "4n", 0.2491, 0.5, 0], ["O", "4o", 0.2466, 0.5, 0.5], ["O", "8r", 0.2499, 0.2499, 0.2505]], "relaxed_in": "r²SCAN+U (U = 2.3 eV on Co and 2.5 eV on Fe)", "starting_structure": "a calculated one from the Materials Project"}, "values": {"refractive_index_at_long_wavelengths": 1.72, "electronic_permittivity": 2.97, "refractive_index_at_589_nm": 1.74, "birefringence_at_long_wavelengths": 0.002, "birefringence_at_589_nm": 0.002, "abbe_number": 58, "onset_of_direct_absorption_at_1_per_μm_eV": 5.29, "onset_above_band_gap_eV": 2.14, "onset_of_direct_absorption_at_10_per_μm_eV": 6.41, "direct_absorption_at_589_nm_per_μm": 0, "efficiency_of_an_ideal_solar_cell_0.5_μm_thick_by_direct_absorption_percent": 0.0}, "ground_state": {"method": "r²SCAN+U", "program": "dft", "energy_above_hull_meV_per_atom": 6, "magnetic_order": "ferrimagnetic", "kind_of_order_is_decided_in_this_method": false}, "notes_on_the_results": {"notes": ["Every transition is moved up by 0.62 eV, which makes the least direct gap 3.88 eV, as in HSE06. The band gap in HSE06 is 3.15 eV, and without phonons nothing is absorbed between the two. The calculated cell is nearly 32 copies of a smaller one, whose bands it folds together, so the least direct gap here may be an indirect gap of that smaller cell.", "The transition across r²SCAN+U's least direct gap, at M in this cell's folded zone, is forbidden or nearly so: its Kane energy 2|p|²/m is under 0.01 eV. No transition at that point up to 3.0 eV higher has a mean Kane energy of 1 eV.", "Direct absorption that is under 1 per μm, but can still matter in a thick piece, begins at the least direct gap of 3.88 eV.", "Some polarisation reaches 1 per μm at 5.27 eV, but from 5.49 to 5.70 eV none does, and only at 6.00 eV do they all. By axis, it is first reached at 5.28 eV across c and 5.86 eV along c. In between, the strongest absorption falls back to 0.80 per μm, at 5.52 eV.", "Sunlight (AM1.5G) offers 1.2 mA/cm² above the band gap of 3.15 eV, of which a film 500 nm thick on a mirror, with no reflection at its front, absorbs 0.0 by direct transitions. With only the radiative loss of a perfect absorber with that gap, a film's efficiency would be 0.0%.", "A weaker band lies below the main absorption, and the onset at 1 per μm may be either's.", "The remaining notes are on the crystal's structure and ground state.", "The lowest calculated mixture of competing phases rests on the fitted energy of Co, with which that metal's compounds are usually off by 0.1 eV for each of its atoms, and seldom by over 0.3. Alloys and other metal-rich compounds of Co are left out in r²SCAN+U, and one of them might lower the mixture.", "The magnetic order is undecided, since the lowest states are too close to rank with confidence."]}, "run_times": {"this_property": ["HSE06 single point with band energies (64 atoms, 12 k-points, bands at 3 k-points, spin-polarised): 4.0 min on 32 vCPUs (Intel Xeon).", "r²SCAN+U single point with independent-particle optics (64 atoms, 96 k-points, 48-point k-mesh for the optics, 422 bands, k·p interpolation between the k-points, spin-polarised): 9.3 min on 16 vCPUs (Intel Xeon).", "r²SCAN+U single point with independent-particle optics (64 atoms, 96 k-points, 1 k-point for the optics, 98 empty bands, spin-polarised): 8.8 min on 16 vCPUs (Intel Xeon).", "Together these used 6.9 vCPU-hours."]}}